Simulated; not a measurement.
{"formula": "Sr2Pt4ZnGe3", "space_group": "P-4m2", "property": "electric field gradients and quadrupole couplings", "method": {"name": "r²SCAN", "program": "dft", "known_error": "These runs use's own PAW data, which differ from the ground state's."}, "notes": ["The gradients are for atoms at rest. Vzz is the tensor's principal value of largest size. A coupling is the size of eQVzz/h, for the isotope's tabulated quadrupole moment Q (Stone, IAEA, INDC(NDS)-0833, 2021). A site's number counts its element's sites in the structure's order.", "Spin–orbit coupling is left out, which can move the gradients at and beside Pt. In our tests it moved some heavy elements' by next to nothing, and Bi's in Bi₂Se₃ by over half."], "caution": "Some of these results are doubtful; see the notes after them.", "values": {"sites": {"Sr": {"Vzz_1e21_V_per_m2": -1.07, "asymmetry": 0.63, "isotope": "87Sr", "quadrupole_coupling_size_MHz": 7.91, "highest_NQR_line_MHz": 1.27}, "Pt1": {"Vzz_1e21_V_per_m2": 9.97, "asymmetry": 0.0, "Vzz_axis": "along c"}, "Pt2": {"Vzz_1e21_V_per_m2": 8.76, "asymmetry": 0.0, "Vzz_axis": "along c"}, "Pt3": {"Vzz_1e21_V_per_m2": 19.7, "asymmetry": 0.32, "Vzz_axis": "at right angles to c"}, "Zn": {"Vzz_1e21_V_per_m2": 3.17, "asymmetry": 0.0, "isotope": "67Zn", "quadrupole_coupling_size_MHz": 9.36, "highest_NQR_line_MHz": 2.81}, "Ge1": {"Vzz_1e21_V_per_m2": -4.27, "asymmetry": 0.0, "isotope": "73Ge", "quadrupole_coupling_size_MHz": 20.2, "highest_NQR_line_MHz": 3.37}, "Ge2": {"Vzz_1e21_V_per_m2": -2.15, "asymmetry": 0.25, "isotope": "73Ge", "quadrupole_coupling_size_MHz": 10.2, "highest_NQR_line_MHz": 1.69}}}, "structure": {"cell": {"a": 4.405, "c": 10.107}, "sites": [["Sr", "2g", 0, 0.5, 0.2527], ["Pt", "1a", 0, 0, 0], ["Pt", "1b", 0.5, 0.5, 0], ["Pt", "2g", 0, 0.5, 0.6271], ["Zn", "1c", 0.5, 0.5, 0.5], ["Ge", "1d", 0, 0, 0.5], ["Ge", "2g", 0, 0.5, 0.8741]], "relaxed_in": "r²SCAN", "starting_structure": "a calculated one from the Alexandria database"}, "ground_state": {"method": "r²SCAN", "program": "dft", "energy_above_hull_meV_per_atom": 7, "magnetic_order": "none"}, "notes_on_the_results": {"notes": ["By Löwdin's projections in the DFT code, Pt1's d orbitals hold 9.03 electrons, and dxy + dx²−y² − (dxz + dyz)/2 − dz² is −0.06, with z along the axis of Vzz; Pt2's d orbitals hold 9.03 electrons, and dxy + dx²−y² − (dxz + dyz)/2 − dz² is −0.05, with z along the axis of Vzz; Pt3's d orbitals hold 9.11 electrons, and dxy + dx²−y² − (dxz + dyz)/2 − dz² is −0.09, with z along the axis of Vzz. These counts move charge from anions to cations, so they compare only between sites with like neighbours, and to about 0.03 electron. A positive imbalance makes Vzz more positive, but uneven p orbitals, which aren't counted, often outweigh it.", "The gradient at Pt1, Pt2 and Pt3 is what is left of large parts that cancel.", "At Sr, Zn, Ge1 and Ge2, a coarser mesh of k-points may change the gradient by up to a quarter, or by 0.04 × 10²¹ V/m² where it is small.", "We haven't compared a gradient at Pt1, Pt2 and Pt3 with measurement, so the known error doesn't cover it."]}, "run_times": {"this_property": ["r²SCAN single point with electric field gradients (10 atoms, 2,028 k-points): 3.6 min on 4 vCPUs (Intel Xeon).", "r²SCAN single point with electric field gradients on a coarser k-mesh as a check (10 atoms, 968 k-points): 90 s on 4 vCPUs (Intel Xeon).", "r²SCAN single point (10 atoms, 432 k-points): 47 s on 4 vCPUs (AMD EPYC).", "Together these used 24 vCPU-minutes."]}}